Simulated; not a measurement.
{"formula": "VRh3Pt12", "space_group": "P4/mmm", "property": "magnetic ground state among collinear orders", "method": {"name": "r²SCAN", "program": "dft", "known_error": "On metals of V to Ni other than oxides and halides in our tests, it told rightly whether a magnet has a net moment or is an antiferromagnet in 82 of 96, made strong magnets' net moments 14% too large on average, and gave moments to 13 of 22 that have no magnetic order. Its competing phases and elements may have used any of our builds. Put on one zero, their energies agreed within 0.13 meV per atom in nine of ten, but about one magnetic run in fifty ended in another state."}, "notes": ["The moments are spins alone, and a site's is that within a sphere whose radius is about 0.4 of its atom's shortest bond.", "A label such as Rh1 counts that element's sites, in the structure's order.", "The values with spin–orbit coupling rest on a further run, with no atom moved and the spins started along c. All the others leave it out.", "Moments that are too large can reverse the polarisation's sign, as they do in iron.", "In our tests r²SCAN made most magnetic metals' net moments too large, a few by over half. A weak moment can be several times too large, and even a large one may not be real."], "caution": "Some of these results are doubtful; see the notes after them.", "structure": {"cell": {"a": 3.901, "c": 15.653}, "sites": [["V", "1a", 0, 0, 0], ["Rh", "1b", 0, 0, 0.5], ["Rh", "2g", 0, 0, 0.2519], ["Pt", "1c", 0.5, 0.5, 0], ["Pt", "1d", 0.5, 0.5, 0.5], ["Pt", "2h", 0.5, 0.5, 0.248], ["Pt", "4i", 0, 0.5, 0.1219], ["Pt", "4i", 0, 0.5, 0.3749]], "relaxed_in": "r²SCAN", "starting_structure": "a calculated one from the Alexandria database"}, "values": {"magnetic_order": "ferrimagnetic", "kind_of_order_is_decided_in_this_method": true, "net_moment_μB_per_formula_unit": 3.57, "magnetisation_T": 0.17, "site_moments_μB": {"V": -1.5, "Rh1": 0.57, "Rh2": 0.69, "Pt1": 0.17, "Pt2": 0.42, "Pt3": 0.26, "Pt4": 0.21, "Pt5": 0.36}, "spin_polarisation_at_fermi_level_percent": -16, "with_spin_orbit": {"sizes_of_spin_moments_μB": {"V": 1.44, "Rh": 0.29, "Pt": 0.13}, "net_spin_moment_μB_per_formula_unit": 0.77}, "without_it_on_the_same_k_points": {"sizes_of_spin_moments_μB": {"V": 1.48, "Rh": {"from": 0.46, "to": 0.57}, "Pt": {"from": 0.15, "to": 0.36}}, "net_spin_moment_μB_per_formula_unit": 2.71}, "list_of_orders": [{"order": "the ground state's order (spins opposed in none of the Rh1–Rh2 pairs at 3.88 Å, none of the V–V pairs at 3.90 Å and all of the Rh2–V pairs at 3.94 Å)", "energy_meV_per_magnetic_atom": 0}, {"order": "spins opposed in none of the Rh1–Rh2 pairs at 3.88 Å, all of the V–V pairs at 3.90 Å and none of the Rh2–V pairs at 3.94 Å (0.3 μB on Rh)", "energy_meV_per_magnetic_atom": 25}, {"order": "spins opposed in all of the Rh1–Rh2 pairs at 3.88 Å, half of the V–V pairs at 3.90 Å and all of the Rh2–V pairs at 3.94 Å (0.4 μB on Rh)", "energy_meV_per_magnetic_atom": 123}]}, "ground_state": {"method": "r²SCAN", "program": "dft", "energy_above_hull_meV_per_atom": 32}, "notes_on_the_results": {"notes": ["By their coarse meshes of k-points, the list's energies can be several meV off.", "The polarisation is averaged over about 0.1 eV, and is negative since it favours the minority spin.", "This is the lowest state found from 13 collinear starts. The list's distances and energies, per V, are from rougher runs with fewer k-points, on the structure relaxed from parallel spins. Some spins of a parallel start turned over by themselves, so there is no relaxed parallel state to compare with. The list leaves out further states, from +123 up."]}}